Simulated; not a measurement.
{"formula": "La2Pt7Ga12", "space_group": "P-6", "property": "relaxed structure and formation energy", "method": {"name": "r²SCAN", "program": "our DFT code", "known_error": "On alloys and other crystals with few anions or none in our tests, it missed measured formation enthalpies by 0.05 eV per atom and volumes by 1.5% on average. Its competing phases and elements may have used any of our builds. Put on one zero, their energies agreed within 0.13 meV per atom in nine of ten, but about one magnetic run in fifty ended in another state."}, "notes": ["A learned potential took the relaxation's first steps, and DFT finished it. No distortion of lower symmetry was looked for, except any that an order of spins or orbitals brings, so the crystal may be unstable against one.", "The values with spin–orbit coupling rest on a further run, with no atom moved. All the others leave it out. In our tests on six compounds, our DFT code and VASP differed by 0.01 eV per atom on average in the coupling's effect on the formation energy.", "The hull is built from a list of measured and predicted phases of these elements, in the same method. Most of those were relaxed by a learned potential and then loosely by DFT, which in a few left the potential's cell as it was.", "In our tests the cohesive energies of 22 transition metals missed by 0.4 eV per atom on average, and a compound carries its elements' errors in proportion.", "The states at the Fermi level are averaged over about 0.1 eV.", "A label such as La1 counts that element's sites, in the structure's order.", "The formation energy is relative to double hcp La, fcc Pt and α-Ga.", "Our list of phases has no other structure of this formula, so none was compared."], "values": {"formation_energy_eV_per_atom": -0.813, "energy_above_hull_meV_per_atom": 29, "cohesive_energy_eV_per_atom": 4.7, "band_gap_eV": 0.0, "states_at_fermi_level_per_eV_per_atom": 0.23, "unenhanced_sommerfeld_coefficient_mJ_per_K2_per_mol_of_atoms": 0.54, "density_g_per_cm3": 11.26, "volume_Å3_per_atom": 17.42, "magnetic_order": "none", "formation_energy_with_spin_orbit_eV_per_atom": -0.796, "band_gap_with_spin_orbit_eV": 0.0, "states_at_fermi_level_with_spin_orbit_per_eV_per_atom": 0.24, "dimensions_of_bonding": 3, "is_polar": false, "nearest_neighbours_Å": {"Pt–Ga": 2.51, "La–Ga": 3.22, "La–Pt": 3.22}, "neighbours": {"La1": "6 Pt at 3.22 Å and 12 Ga (3 at 3.24, 6 at 3.42 and 3 at 3.46 Å)", "La2": "9 Ga (6 at 3.22 and 3 at 3.58 Å) and 6 Pt at 3.44 Å", "Pt1": "9 Ga (3 at 2.55 and 6 at 2.81 Å)", "Pt2": "7 Ga at 2.55 to 2.68 Å, 1 Pt at 3.21 Å and 2 La at 3.44 Å [1 more Ga at 3.31 Å]", "Pt3": "7 Ga at 2.51 to 2.65 Å and 2 La at 3.22 Å", "Ga1": "4 Pt (1 at 2.57, 2 at 2.59 and 1 at 2.61 Å), 3 Ga (1 at 2.75 and 2 at 2.93 Å) and 3 La (2 at 3.22 and 1 at 3.46 Å) [2 more Ga at 3.46 Å]", "Ga2": "4 Pt (2 at 2.55 and 2 at 2.59 Å), 5 Ga (1 at 2.75, 2 at 2.83 and 2 at 2.89 Å) and 1 La at 3.24 Å", "Ga3": "4 Pt (1 at 2.51, 1 at 2.65 and 2 at 2.68 Å), 5 Ga (1 at 2.81, 2 at 2.83 and 2 at 2.93 Å) and 3 La (2 at 3.42 and 1 at 3.58 Å)", "Ga4": "5 Pt (1 at 2.54, 2 at 2.62 and 2 at 2.81 Å) and 5 Ga (1 at 2.81, 2 at 2.89 and 2 at 3.22 Å)"}, "lowest_mixture_of_other_formulas": [{"formula": "LaPt3Ga5", "space_group": "Pnma", "share_of_atoms": 0.857, "formation_energy_eV_per_atom": -0.878, "structure_is_by_analogy": true}, {"formula": "PtGa2", "space_group": "Fm-3m", "share_of_atoms": 0.143, "formation_energy_eV_per_atom": -0.63, "structure_is_from": "the Materials Project"}], "energy_above_that_mixture_meV_per_atom": 29}, "structure": {"cell": {"a": 10.019, "c": 4.208}, "sites": [["La", "1a", 0, 0, 0], ["La", "1d", "1/3", "2/3", 0.5], ["Pt", "1e", "2/3", "1/3", 0], ["Pt", "3j", 0.0291, 0.4487, 0], ["Pt", "3k", 0.2476, 0.2402, 0.5], ["Ga", "3j", 0.1404, 0.7467, 0], ["Ga", "3j", 0.373, 0.1992, 0], ["Ga", "3k", 0.0182, 0.2778, 0.5], ["Ga", "3k", 0.5384, 0.4181, 0.5]], "relaxed_in": "r²SCAN", "before_relaxation": {"source": "a calculated one from the Alexandria database", "space_group": "P-6", "cell": {"a": 10.101, "c": 4.247}, "sites": [["La", "1a", 0, 0, 0], ["La", "1d", "1/3", "2/3", 0.5], ["Pt", "1e", "2/3", "1/3", 0], ["Pt", "3j", 0.0315, 0.4507, 0], ["Pt", "3k", 0.2466, 0.2381, 0.5], ["Ga", "3j", 0.1403, 0.7461, 0], ["Ga", "3j", 0.3724, 0.1972, 0], ["Ga", "3k", 0.0196, 0.2787, 0.5], ["Ga", "3k", 0.5383, 0.4186, 0.5]]}}, "notes_on_the_results": {"notes": ["The relaxed crystal is itself among the listed phases, one from Alexandria.", "No lower state came from starting with parallel spins."]}, "run_times": {"relaxation_and_ground_state": ["The learned potential PET-MAD, first guess at the structure, which DFT may not use (21 atoms): 20 s on 4 vCPUs (Intel Xeon).", "Our DFT code, r²SCAN single point, 2 runs (21 atoms): 15 s (144 k-points, light settings) and 29 s (54 k-points, spin-polarised) on 4 vCPUs (AMD EPYC).", "Our DFT code, r²SCAN single point, 3 runs (21 atoms): from 16 s (144 k-points, spin-polarised, light settings) to 31 s (300 k-points) on 16 vCPUs (Intel Xeon), summing to 67 s.", "Our DFT code, r²SCAN relaxation (21 atoms, 144 k-points, 5 steps): 44 s on 16 vCPUs (Intel Xeon).", "Our DFT code, r²SCAN single point with band energies (21 atoms, 160 k-points, bands at 109 k-points): 71 s on 16 vCPUs (Intel Xeon).", "Our DFT code, r²SCAN single point with density of states (21 atoms, 63 k-points, 504-point k-mesh for the density of states): 37 s on 16 vCPUs (Intel Xeon).", "Our DFT code, r²SCAN+SOC single point with density of states (21 atoms, 63 k-points, 504-point k-mesh for the density of states): 48 s on 16 vCPUs (AMD EPYC).", "Together these used 75 vCPU-minutes."]}}